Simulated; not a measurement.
{"formula": "C16H17N3O4", "space_group": "P-1", "property": "relaxed structure and formation energy", "method": {"name": "r²SCAN+rVV10", "program": "dft", "known_error": "On molecular and organic crystals with hydrogen in our tests, none with a Hubbard U, it put 14 formation energies 0.1 eV per atom below their measured enthalpies, and made volumes 5% too small, on average. Its competing phases and elements may have used any of our builds. Put on one zero, their energies agreed within 0.13 meV per atom in nine of ten, but about one magnetic run in fifty ended in another state."}, "notes": ["The hull is built from a list of measured and predicted phases of these elements, in the same method. Most of those were relaxed by a learned potential and then loosely by DFT, which in a few left the potential's cell as it was.", "The formation energy leaves out zero-point energy, which matters with so much hydrogen, and in our tests those of compounds rich in N–H bonds lay 0.06 to 0.19 eV per atom below their measured enthalpies.", "The cohesive energy is relative to free atoms, and not to free molecules.", "An organic compound can lie far above the hull and still keep, since its bonds change only over high barriers.", "The groups are judged by their atoms' distances, and leave out bonds to metals.", "A label such as C1 counts that element's sites, in the structure's order.", "The formation energy is relative to graphite, H₂ molecules, O₂ molecules and N₂ molecules.", "Our list of phases has no other structure of this formula, so none was compared."], "caution": "Some of these results are doubtful; see the notes after them.", "structure": {"cell": {"a": 6.433, "b": 10.534, "c": 11.297, "alpha": 75.4, "beta": 85.52, "gamma": 75.97}, "sites": [["C", "2i", 0.0132, 0.2473, 0.4899], ["C", "2i", 0.0337, 0.4007, 0.1616], ["C", "2i", 0.0885, 0.3145, 0.5696], ["C", "2i", 0.0944, 0.0823, 0.3674], ["C", "2i", 0.0974, 0.746, 0.9798], ["C", "2i", 0.1161, 0.2192, 0.0563], ["C", "2i", 0.1223, 0.8887, 0.6577], ["C", "2i", 0.1196, 0.4701, 0.2389], ["C", "2i", 0.1609, 0.1511, 0.4412], ["C", "2i", 0.1796, 0.5669, 0.874], ["C", "2i", 0.1792, 0.2948, 0.1254], ["C", "2i", 0.2042, 0.7223, 0.5407], ["C", "2i", 0.2434, 0.6402, 0.9453], ["C", "2i", 0.2708, 0.0999, 0.0268], ["C", "2i", 0.2718, 0.7893, 0.6151], ["C", "2i", 0.4533, 0.7391, 0.2387], ["H", "2i", 0.1481, 0.8037, 0.0347], ["H", "2i", 0.1904, 0.4396, 0.7034], ["H", "2i", 0.2068, 0.0062, 0.3312], ["H", "2i", 0.2611, 0.3009, 0.5771], ["H", "2i", 0.2489, 0.0908, 0.9347], ["H", "2i", 0.246, 0.0073, 0.0907], ["H", "2i", 0.2968, 0.4858, 0.8474], ["H", "2i", 0.329, 0.1282, 0.4634], ["H", "2i", 0.3172, 0.6453, 0.5057], ["H", "2i", 0.3432, 0.2694, 0.1556], ["H", "2i", 0.2863, 0.7812, 0.2609], ["H", "2i", 0.4087, 0.6144, 0.9734], ["H", "2i", 0.4356, 0.1047, 0.0366], ["H", "2i", 0.4368, 0.7637, 0.643], ["H", "2i", 0.4653, 0.7331, 0.1428], ["H", "2i", 0.4484, 0.1933, 0.7508], ["H", "2i", 0.4363, 0.5525, 0.3098], ["O", "2i", 0.0635, 0.0492, 0.7701], ["O", "2i", 0.3143, 0.4524, 0.2514], ["O", "2i", 0.3919, 0.9519, 0.7352], ["O", "2i", 0.469, 0.3896, 0.6815], ["N", "2i", 0.0266, 0.4481, 0.7019], ["N", "2i", 0.0491, 0.6122, 0.3716], ["N", "2i", 0.197, 0.9674, 0.7265]], "relaxed_in": "r²SCAN+rVV10", "before_relaxation": {"source": "a measured one from the Crystallography Open Database", "space_group": "P-1", "cell": {"a": 6.581, "b": 10.778, "c": 11.778, "alpha": 77.94, "beta": 87.52, "gamma": 76.15}, "sites": [["C", "2i", 0.002, 0.2519, 0.4893], ["C", "2i", 0.0399, 0.3987, 0.167], ["C", "2i", 0.0702, 0.3222, 0.5684], ["C", "2i", 0.0872, 0.0871, 0.3729], ["C", "2i", 0.094, 0.7409, 0.9746], ["C", "2i", 0.1127, 0.2227, 0.0608], ["C", "2i", 0.1211, 0.8871, 0.6551], ["C", "2i", 0.1274, 0.467, 0.2444], ["C", "2i", 0.1478, 0.1577, 0.4455], ["C", "2i", 0.1669, 0.5678, 0.8697], ["C", "2i", 0.1775, 0.2953, 0.1309], ["C", "2i", 0.2076, 0.7219, 0.5439], ["C", "2i", 0.232, 0.6381, 0.9407], ["C", "2i", 0.262, 0.1074, 0.027], ["C", "2i", 0.2688, 0.7912, 0.6166], ["C", "2i", 0.451, 0.741, 0.2475], ["H", "2i", 0.1409, 0.787, 0.0225], ["H", "2i", 0.1529, 0.442, 0.701], ["H", "2i", 0.1851, 0.0239, 0.3438], ["H", "2i", 0.2122, 0.3161, 0.5775], ["H", "2i", 0.2378, 0.1065, 0.9474], ["H", "2i", 0.2404, 0.0284, 0.0757], ["H", "2i", 0.2612, 0.4985, 0.8467], ["H", "2i", 0.2884, 0.1418, 0.4653], ["H", "2i", 0.3062, 0.6574, 0.5169], ["H", "2i", 0.3169, 0.2738, 0.1544], ["H", "2i", 0.3187, 0.776, 0.2802], ["H", "2i", 0.3706, 0.6156, 0.9657], ["H", "2i", 0.4032, 0.1136, 0.0362], ["H", "2i", 0.4081, 0.7734, 0.6394], ["H", "2i", 0.4303, 0.7347, 0.1689], ["H", "2i", 0.4567, 0.2024, 0.7515], ["H", "2i", 0.4607, 0.5684, 0.312], ["O", "2i", 0.0567, 0.044, 0.7681], ["O", "2i", 0.3165, 0.4497, 0.2577], ["O", "2i", 0.3766, 0.9541, 0.7382], ["O", "2i", 0.4607, 0.3832, 0.6869], ["N", "2i", 0.0125, 0.4539, 0.6984], ["N", "2i", 0.0635, 0.6086, 0.3752], ["N", "2i", 0.1889, 0.9671, 0.7264]]}}, "values": {"formation_energy_eV_per_atom": -0.145, "energy_above_hull_meV_per_atom": 289, "cohesive_energy_eV_per_atom": 4.87, "band_gap_eV": 1.91, "gap_is_direct": true, "least_direct_gap_eV": 1.91, "density_g_per_cm3": 1.46, "volume_Å3_per_atom": 8.98, "magnetic_order": "none", "covalent_groups_of_non_metals_per_formula_unit": {"C15H13N3O3": 1, "CH4O": 1}, "dimensions_of_bonding": 0, "is_polar": false, "nearest_neighbours_Å": {"H–O": 0.99, "H–N": 1.04, "C–H": 1.08, "C–O": 1.23, "O–N": 1.23, "C–N": 1.29, "C–C": 1.38}, "neighbours": {"C1, C2 and C6": "3 C at 1.39 to 1.50 Å", "C3": "1 H at 1.09 Å, 1 N at 1.29 Å and 1 C at 1.45 Å (N–C–C 119°)", "C4, C5, C9, C10, C11, C12, C13 and C15": "1 H at 1.08 to 1.09 Å and 2 C at 1.38 to 1.41 Å (C–C–C 118 to 122°)", "C7": "2 C at 1.39 and 1.40 Å and 1 N at 1.45 Å", "C8": "1 O at 1.23 Å, 1 N at 1.37 Å and 1 C at 1.48 Å", "C14": "3 H (2 at 1.09 and 1 at 1.10 Å) and 1 C at 1.50 Å", "C16": "3 H (2 at 1.09 and 1 at 1.10 Å) and 1 O at 1.42 Å", "H1, H3, H4, H5, H6, H7, H8, H9, H10, H11, H12, H13, H14, H15 and H16": "1 C at 1.08 to 1.10 Å", "H2": "1 N at 1.04 Å, facing 1 O at 1.76 Å (N–H···O 163°)", "H17": "1 O at 0.99 Å, facing 1 O at 1.73 Å (O–H···O 162°)", "O1 and O3": "1 N at 1.23 Å", "O2": "1 C at 1.23 Å", "O4": "1 H at 0.99 Å and 1 C at 1.42 Å", "N1": "1 H at 1.04 Å, 1 N at 1.35 Å and 1 C at 1.37 Å (N–N–C 118°)", "N2": "1 C at 1.29 Å and 1 N at 1.35 Å (C–N–N 118°)", "N3": "2 O at 1.23 Å (123° apart) and 1 C at 1.45 Å"}, "lowest_mixture_of_other_formulas": [{"formula": "NH3·H2O", "space_group": "Pbca", "share_of_atoms": 0.525, "formation_energy_eV_per_atom": -0.675}, {"formula": "C", "share_of_atoms": 0.4}, {"formula": "H2O", "space_group": "R-3", "share_of_atoms": 0.075, "formation_energy_eV_per_atom": -1.067, "structure_is_from": "the Materials Project"}], "energy_above_that_mixture_meV_per_atom": 289}, "measured": ["Measured at 298 K: a = 6.581 Å, b = 10.778 Å, c = 11.778 Å, α = 77.94°, β = 87.52° and γ = 76.15° (Tang, Acta Crystallographica E, 2012; COD 2234005). The relaxed volume is 9.4% smaller. In the measured cell, the relaxed fractional coordinates put every atom but H within 0.13 Å of its measured place, and every H within 0.38 Å. A measured place of H is often rough, above all where it was found with X-rays, which hardly see H and put it too near the atom that it is bonded to."], "notes_on_the_results": {"notes": ["DFT reaches this structure both by itself and after a learned potential has taken the relaxation's first steps. No distortion of lower symmetry was looked for, except any that an order of spins or orbitals brings, so the crystal may be unstable against one.", "Its volume ends 9% smaller than in the measured structure from which it began. The calculation leaves out thermal and zero-point expansion.", "The strongest bonds, judged by their lengths, form separate C₁₅H₁₃O₃N₃ and CH₄O groups, and the shortest contact between those is H–O at 1.73 Å. Between atoms other than H it is O–O at 2.69 Å.", "No moments survive from a start with parallel spins.", "The band gap is direct, at the zone-boundary point k = (0.5, 0.5, 0). The conduction bands are as low at a point near k = (0.29, 0.59, −0.02), to within 0.01 eV. Here k is in the reciprocal axes of the conventional cell.", "In our tests on crystals of molecules, so narrow a gap in r²SCAN+rVV10 was typically 25 to 40% narrower than HSE06's, which may itself be too narrow."]}, "run_times": {"relaxation_and_ground_state": ["The learned potential PET-MAD, first guess at the structure, which DFT may not use (80 atoms): 41 s on 4 vCPUs (Intel Xeon).", "r²SCAN+rVV10 single point, 2 runs (80 atoms, 12 k-points, spin-polarised): 11 to 15 s each on 16 vCPUs (AMD EPYC).", "r²SCAN+rVV10 relaxation, 5 runs (80 atoms): from 22 s (12 k-points, 5 steps) to 38 s (12 k-points, 14 steps) on 16 vCPUs, summing to 2.5 min.", "r²SCAN+rVV10 single point with band energies, 3 runs (80 atoms, 16 k-points): from 21 s (bands at 30 k-points) to 53 s (bands at 89 k-points) on 16 vCPUs, summing to 99 s.", "Together these used 76 vCPU-minutes."]}}